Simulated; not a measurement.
{"formula": "Mg3ZnIn3", "space_group": "Cmmm", "property": "plasma frequency and Fermi velocity", "method": {"name": "r²SCAN", "program": "The DFT code and BoltzTraP2 26.3.1", "known_error": "In our tests on 28 metals, its plasma frequencies missed the measured ones by 13% in the median and were mostly too high, most of all in the magnets Fe and FeSn, at 1.7 and 2.6 times the measured."}, "notes": ["BoltzTraP2 interpolated the bands from 15140 irreducible k-points. The sums over the Fermi surface are at 300 K, without spin–orbit coupling. The plasma frequency is Drude's, unscreened. All electrons are taken to have one mean free path λ, which isn't calculated. Correlations that make electrons heavier are left out."], "structure": {"cell": {"a": 9.607, "b": 9.804, "c": 6.602}, "sites": [["Mg", "4k", 0, 0, 0.2339], ["Mg", "8m", 0.25, 0.25, 0.2331], ["Zn", "4i", 0, 0.2529, 0], ["In", "4g", 0.3344, 0, 0], ["In", "4h", 0.2825, 0, 0.5], ["In", "4j", 0, 0.2629, 0.5]], "relaxed_in": "r²SCAN", "starting_structure": "a calculated one from the Alexandria database"}, "values": {"plasma_frequency_eV": 6.53, "rms_fermi_velocity_1e5_m_per_s": 10.1, "resistivity_times_mean_free_path_1e-16_ohm_m2": 12.4, "lowest_plasma_frequency_eV": 5.89, "highest_plasma_frequency_eV": 7.2, "resistivity_times_mean_free_path_along_best_axis_1e-16_ohm_m2": 10.6, "resistivity_times_mean_free_path_along_worst_axis_1e-16_ohm_m2": 14.8}, "ground_state": {"method": "r²SCAN", "program": "dft", "energy_above_hull_meV_per_atom": 59, "magnetic_order": "none"}, "notes_on_the_results": {"notes": ["The plasma frequency is 7.20 eV along c, 6.43 along b and 5.89 along a, with a root mean square of 6.53. On their own k-mesh, these sums have 0.35 states per eV and atom at the Fermi level.", "The resistivity times λ is 10.6 × 10⁻¹⁶ Ω m² along c, 12.5 along b and 14.8 along a, with a harmonic mean of 12.4."]}, "run_times": {"this_property": ["r²SCAN single point with band energies, 29 runs (14 atoms, 128 k-points): from 8 s (bands at 54 k-points) to 1.7 min (bands at 1,261 k-points) on 16 vCPUs, summing to 22 min.", "BoltzTraP2, band interpolation and Boltzmann transport, 5 runs (14 atoms): from 13 s (11 bands, 54 irreducible k-points) to 40 s (12 bands, 2,000 irreducible k-points) on 4 vCPUs, summing to 1.8 min.", "BoltzTraP2, band interpolation and Boltzmann transport, 2 runs (14 atoms, 12 bands): 2.7 min (5,488 irreducible k-points) and 17 min (15,140 irreducible k-points) on 32 vCPUs.", "Together these used 17 vCPU-hours."]}}